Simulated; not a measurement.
{"material": "amorphous Zr₀.₇La₀.₃O₁.₈₅ on monolayer MoS₂", "family": "amorphous insulators on monolayer channels", "design": {"channel": "MoS2", "host": "Zr", "guest": "La", "share": 0.3, "nitrogen": 0}, "what": "one periodic stack of amorphous Zr₀.₇La₀.₃O₁.₈₅ and monolayer MoS₂, with two interfaces", "formula": "La12Mo12Zr28H8O78S24", "method": "A stack is periodic, with one perfect trigonal prismatic sheet of 12 formula units between the two faces of a film of the insulator. The film was melted and quenched alone by the learned potential PET-MAD, with every mass set to 25 u, and four hydrogens on each face, which extra anions balance (two H₂O in an oxide). Restraints kept it within 21 Å, the anions apart, and each hydrogen on an anion near its face. That potential, with D3's dispersion, laid the sheet on the film and set the stack's height. Then r²SCAN+rVV10 relaxed its atoms for up to about eight steps at Γ, and r²SCAN at one other k-point lined up the sheet and the film's middle by the potentials at their atoms. The insulator's edges are medians over 6 cells of the glass alone, which PET-MAD quenched and r²SCAN relaxed. They are from PBE0 with 1/ε∞ of exact exchange, in one snapshot of PET-MAD's zero-point and 300 K vibrations. The sheet is cut from the 2H crystal, as r²SCAN+rVV10 relaxes that. Its edges are the free sheet's in HSE06, each moved as spin–orbit coupling moves r²SCAN's. The code is our DFT code, but for the crystal, the spin–orbit shifts and the glass's ε∞, which are VASP's.", "check_against_measurements": {"summary": "This method failed its check, against 20 barriers for holes by photoemission on MoS₂ and WS₂ of one or more layers. A change of insulator was 1.31 eV off (root mean square), where 0.5 was allowed and predicting no change gives 1.28. The values were 1.0 eV off, and the worst, one each of TiO₂ and ZnO, 2.5 eV. Three changes of channel on silica were 0.95 eV off, against 0.57. Six conduction edges by internal photoemission were from 0.4 eV too low to 1.4 eV too high. These figures are from before hydrogen was tethered to the anions in the melt. The channel's gap, which the barrier for electrons subtracts, is unchecked, as are the density, the permittivity and the bonds.", "properties": {}}, "caveats": ["The barriers rest on the dipoles of the film's faces, which the potential and the assumed amount of hydrogen set, and the standard errors leave that out. The potential feels no long-range field, and nothing keeps a film unpolarised. So a stack's barriers are for the film's middle, between faces whose own can differ by 2 eV. An insulator that is grown on a sheet may meet it quite differently, and its screening of the sheet's gap isn't included.", "A stack has a gap if r²SCAN gives it over 0.3 eV at its one k-point. The others are averaged in, and the mean is unsound if they are the majority.", "By our own rule, a cell is partly crystallised if its cations' strongest Bragg peak is over half a perfect crystal's. Glassy ones have 0.15 to 0.4 of it, and some lie between.", "The hybrid's gaps of these glasses can miss those of real films by about 2 eV either way. Silica's is 9.9 eV against a measured 8.9 (Afanas'ev and Stesmans, 2000).", "The quick quench leaves defects in some films, such as molecules of water, or silicon with under four anions."], "against_photoemission": "This very pair wasn't compared. In the check's ZrO₂ on monolayer MoS₂, the barrier for holes is 1.51 eV below one group's measured value. In the check's ZrO₂ on multilayer MoS₂, the barrier for holes is 0.23 eV above one group's measured value. Those two groups' measurements conflict by about 1.7 eV, once the calculated change with thickness is allowed for. This design may miss by another amount.", "this_stack": {"electron_barrier_ev": 2.13, "hole_barrier_ev": 1.507, "r2scan_gap_at_one_k_point_ev": 2.132}, "mean_of_all_stacks": {"electron_barrier_ev": 2.478, "hole_barrier_ev": 1.16, "percent_with_a_gap": 100.0}, "partly_crystallised": false, "strongest_bragg_peak_of_the_cations": 0.289, "closest_pair_across_without_hydrogen": {"atoms": "S–O", "angstrom": 3.01}, "hydrogens_on_no_anion": 0, "oxygens_with_two_or_more_hydrogens": 0, "quench_ps": 14.1, "structure_from_learned_potential": {"lattice_angstrom": [[11.0, 0.0, 0.0], [-5.5, 9.526, 0.0], [0.0, 0.0, 26.53]], "sites_fractional": [["Mo", 0.1603, 0.6585, 0.0583], ["S", 0.8244, 0.3226, 0.0003], ["S", 0.8261, 0.3253, 0.1169], ["Mo", 0.3253, 0.9912, 0.0581], ["S", 0.9937, 0.6592, 0.9998], ["S", 0.9927, 0.6589, 0.1165], ["Mo", 0.1594, 0.1581, 0.0584], ["S", 0.8273, 0.8267, 0.9991], ["S", 0.8262, 0.8252, 0.1163], ["Mo", 0.3265, 0.4915, 0.0583], ["S", 0.9927, 0.1583, 1.0], ["S", 0.9924, 0.158, 0.117], ["Mo", 0.4926, 0.8244, 0.0581], ["S", 0.1598, 0.491, 0.9999], ["S", 0.1601, 0.4919, 0.117], ["Mo", 0.4914, 0.3242, 0.0577], ["S", 0.1597, 0.9923, 0.9995], ["S", 0.1594, 0.9915, 0.1168], ["Mo", 0.6598, 0.6603, 0.0572], ["S", 0.3245, 0.3247, 0.9997], ["S", 0.3266, 0.3254, 0.1168], ["Mo", 0.8261, 0.9914, 0.0583], ["S", 0.4919, 0.6582, 0.9992], ["S", 0.4935, 0.6588, 0.1164], ["Mo", 0.6583, 0.1573, 0.0587], ["S", 0.3264, 0.8249, 0.9996], ["S", 0.3266, 0.8255, 0.1168], ["Mo", 0.8263, 0.4914, 0.0579], ["S", 0.4924, 0.1573, 0.9994], ["S", 0.4908, 0.1579, 0.1166], ["Mo", 0.9931, 0.826, 0.058], ["S", 0.6597, 0.4918, 0.999], ["S", 0.6593, 0.4942, 0.1148], ["Mo", 0.9927, 0.3245, 0.0584], ["S", 0.6594, 0.9915, 0.9998], ["S", 0.659, 0.9907, 0.117], ["O", 0.3694, 0.4971, 0.3418], ["La", 0.6563, 0.3863, 0.692], ["O", 0.9532, 0.5519, 0.5382], ["O", 0.8139, 0.89, 0.5199], ["Zr", 0.5841, 0.2118, 0.2667], ["O", 0.5124, 0.2196, 0.7596], ["O", 0.0902, 0.8448, 0.6043], ["Zr", 0.9621, 0.6659, 0.7631], ["O", 0.113, 0.7487, 0.2732], ["Zr", 0.7197, 0.19, 0.6008], ["O", 0.9219, 0.0603, 0.303], ["O", 0.2437, 0.098, 0.435], ["La", 0.3686, 0.4818, 0.6977], ["O", 0.3823, 0.8463, 0.5892], ["O", 0.8244, 0.4093, 0.6302], ["Zr", 0.0068, 0.9695, 0.338], ["O", 0.9176, 0.6559, 0.6848], ["O", 0.3478, 0.787, 0.3388], ["La", 0.5869, 0.2945, 0.3822], ["O", 0.9692, 0.0178, 0.6066], ["O", 0.5798, 0.1011, 0.5392], ["O", 0.9237, 0.234, 0.64], ["O", 0.8101, 0.5402, 0.8249], ["O", 0.0221, 0.2939, 0.8234], ["Zr", 0.4079, 0.4111, 0.5812], ["O", 0.1278, 0.3985, 0.7234], ["La", 0.6563, 0.7773, 0.5903], ["O", 0.0836, 0.6113, 0.8115], ["Zr", 0.2879, 0.9334, 0.3026], ["O", 0.9928, 0.795, 0.4828], ["O", 0.8657, 0.2321, 0.5418], ["O", 0.6892, 0.9643, 0.7588], ["O", 0.2593, 0.0662, 0.6906], ["O", 0.5222, 0.4437, 0.6403], ["O", 0.3951, 0.2297, 0.5649], ["O", 0.6833, 0.8948, 0.3758], ["O", 0.2752, 0.9785, 0.5197], ["O", 0.5635, 0.1876, 0.6405], ["O", 0.1135, 0.6524, 0.4201], ["O", 0.9858, 0.1014, 0.7198], ["O", 0.7121, 0.1223, 0.2713], ["Zr", 0.4338, 0.8925, 0.5118], ["O", 0.2157, 0.314, 0.6176], ["Zr", 0.13, 0.2103, 0.4413], ["O", 0.6013, 0.5475, 0.7391], ["O", 0.8293, 0.7024, 0.577], ["Zr", 0.9469, 0.6244, 0.6069], ["O", 0.7307, 0.2398, 0.8299], ["Zr", 0.6299, 0.1155, 0.7764], ["O", 0.9711, 0.978, 0.4138], ["O", 0.4638, 0.7209, 0.5252], ["La", 0.3455, 0.0291, 0.6128], ["O", 0.1673, 0.0824, 0.7949], ["O", 0.2039, 0.0705, 0.3029], ["O", 0.8934, 0.4548, 0.7454], ["O", 0.1286, 0.8608, 0.3664], ["La", 0.5304, 0.4161, 0.8204], ["Zr", 0.0409, 0.2218, 0.5769], ["O", 0.2274, 0.7064, 0.5108], ["O", 0.2229, 0.3268, 0.2447], ["O", 0.4782, 0.3119, 0.3059], ["La", 0.8831, 0.221, 0.3408], ["O", 0.5932, 0.2861, 0.4726], ["O", 0.6821, 0.1474, 0.4008], ["Zr", 0.2516, 0.5807, 0.3697], ["La", 0.3115, 0.7284, 0.7866], ["O", 0.4699, 0.0615, 0.3422], ["Zr", 0.3867, 0.1823, 0.4922], ["O", 0.0952, 0.1251, 0.5192], ["Zr", 0.0706, 0.5153, 0.4817], ["O", 0.7488, 0.8367, 0.6815], ["Zr", 0.5164, 0.9291, 0.3874], ["O", 0.4384, 0.299, 0.8869], ["O", 0.1627, 0.4432, 0.5406], ["O", 0.8732, 0.7891, 0.7658], ["O", 0.4083, 0.5986, 0.6141], ["O", 0.4258, 0.9638, 0.7929], ["O", 0.3454, 0.3483, 0.4752], ["O", 0.9545, 0.4581, 0.9028], ["O", 0.6835, 0.0007, 0.6237], ["O", 0.7351, 0.5392, 0.3942], ["La", 0.6358, 0.6654, 0.3535], ["O", 0.6446, 0.6878, 0.4443], ["Zr", 0.004, 0.9127, 0.5456], ["O", 0.8714, 0.401, 0.4531], ["Zr", 0.9791, 0.4077, 0.6846], ["Zr", 0.7426, 0.1963, 0.476], ["Zr", 0.1154, 0.233, 0.7757], ["O", 0.4556, 0.6964, 0.735], ["O", 0.1951, 0.4503, 0.438], ["La", 0.9447, 0.6014, 0.3429], ["O", 0.3855, 0.9425, 0.4411], ["Zr", 0.2645, 0.6334, 0.5816], ["O", 0.6238, 0.9638, 0.4688], ["Zr", 0.4395, 0.5804, 0.4715], ["La", 0.7684, 0.5672, 0.486], ["O", 0.7516, 0.2018, 0.7125], ["Zr", 0.6708, 0.7524, 0.7535], ["Zr", 0.796, 0.0467, 0.6903], ["O", 0.9096, 0.1574, 0.4472], ["O", 0.4224, 0.7078, 0.4194], ["O", 0.0637, 0.4686, 0.3382], ["O", 0.1654, 0.8245, 0.7486], ["Zr", 0.2865, 0.2912, 0.3084], ["Zr", 0.1688, 0.8661, 0.44], ["O", 0.6565, 0.342, 0.2119], ["O", 0.1393, 0.2278, 0.3663], ["O", 0.8589, 0.7654, 0.3248], ["La", 0.0084, 0.913, 0.6827], ["O", 0.4081, 0.0364, 0.2451], ["O", 0.1114, 0.5746, 0.6369], ["O", 0.5549, 0.5445, 0.531], ["Zr", 0.9299, 0.4097, 0.8322], ["O", 0.7502, 0.345, 0.3205], ["O", 0.3223, 0.3647, 0.7751], ["O", 0.5886, 0.6796, 0.8284], ["Zr", 0.3003, 0.0448, 0.7611], ["Zr", 0.7853, 0.9264, 0.4473], ["H", 0.1656, 0.2681, 0.2178], ["H", 0.1087, 0.7176, 0.239], ["H", 0.6637, 0.4091, 0.1872], ["H", 0.7086, 0.045, 0.2534], ["H", 0.8333, 0.594, 0.8557], ["H", 0.6288, 0.7279, 0.8595], ["H", 0.395, 0.249, 0.9173], ["H", 0.9995, 0.5359, 0.9257]]}, "structure_after_r2scan": {"lattice_angstrom": [[11.0, 0.0, 0.0], [-5.5, 9.526, 0.0], [0.0, 0.0, 26.53]], "sites_fractional": [["Mo", 0.1377, 0.6588, 0.0596], ["S", 0.8025, 0.3235, 0.0007], ["S", 0.8051, 0.3256, 0.1183], ["Mo", 0.3039, 0.9921, 0.0597], ["S", 0.9711, 0.6589, 0.0007], ["S", 0.9704, 0.6583, 0.1183], ["Mo", 0.1373, 0.1587, 0.0595], ["S", 0.8046, 0.8265, 0.0003], ["S", 0.8038, 0.8253, 0.1181], ["Mo", 0.3044, 0.4921, 0.0594], ["S", 0.9705, 0.1586, 0.0005], ["S", 0.9708, 0.1592, 0.1184], ["Mo", 0.4706, 0.8255, 0.0597], ["S", 0.1379, 0.4921, 0.0007], ["S", 0.1375, 0.4918, 0.1184], ["Mo", 0.4702, 0.3249, 0.059], ["S", 0.1377, 0.9923, 0.0006], ["S", 0.137, 0.992, 0.1185], ["Mo", 0.6375, 0.6597, 0.0588], ["S", 0.3033, 0.3251, 0.0005], ["S", 0.3044, 0.3253, 0.1182], ["Mo", 0.8041, 0.9924, 0.0595], ["S", 0.4703, 0.6593, 0.0003], ["S", 0.4711, 0.6587, 0.1182], ["Mo", 0.6371, 0.1589, 0.06], ["S", 0.3042, 0.8256, 0.0008], ["S", 0.3039, 0.8254, 0.1186], ["Mo", 0.8042, 0.4913, 0.0591], ["S", 0.4706, 0.158, 0.0006], ["S", 0.4699, 0.159, 0.1185], ["Mo", 0.9707, 0.8256, 0.0594], ["S", 0.6374, 0.4918, 0.0], ["S", 0.6371, 0.4934, 0.1169], ["Mo", 0.9704, 0.3253, 0.0592], ["S", 0.6371, 0.9924, 0.0009], ["S", 0.6374, 0.9921, 0.1187], ["O", 0.3901, 0.5093, 0.3467], ["La", 0.6556, 0.3801, 0.6906], ["O", 0.9653, 0.5513, 0.5383], ["O", 0.8227, 0.8841, 0.5175], ["Zr", 0.5963, 0.2139, 0.2676], ["O", 0.5166, 0.2158, 0.76], ["O", 0.0942, 0.8369, 0.606], ["Zr", 0.9608, 0.6574, 0.7631], ["O", 0.1323, 0.7556, 0.2725], ["Zr", 0.7193, 0.1826, 0.6007], ["O", 0.9358, 0.07, 0.3027], ["O", 0.2521, 0.1039, 0.4335], ["La", 0.367, 0.47, 0.6947], ["O", 0.3868, 0.8451, 0.5883], ["O", 0.8261, 0.4012, 0.6291], ["Zr", 0.0218, 0.9786, 0.3368], ["O", 0.9171, 0.6438, 0.6851], ["O", 0.3626, 0.7969, 0.3405], ["La", 0.6061, 0.3064, 0.3823], ["O", 0.9763, 0.0124, 0.6051], ["O", 0.5753, 0.0978, 0.539], ["O", 0.9262, 0.2269, 0.6394], ["O", 0.8094, 0.5335, 0.8246], ["O", 0.0279, 0.2909, 0.8245], ["Zr", 0.41, 0.4056, 0.5772], ["O", 0.127, 0.3887, 0.7229], ["La", 0.666, 0.7708, 0.589], ["O", 0.0854, 0.6024, 0.8108], ["Zr", 0.301, 0.941, 0.3034], ["O", 0.995, 0.7905, 0.4801], ["O", 0.8669, 0.2275, 0.5416], ["O", 0.6878, 0.955, 0.7562], ["O", 0.2634, 0.0629, 0.6903], ["O", 0.5225, 0.435, 0.6373], ["O", 0.4044, 0.2271, 0.5624], ["O", 0.6873, 0.8984, 0.3763], ["O", 0.2466, 0.9753, 0.5206], ["O", 0.5639, 0.177, 0.6413], ["O", 0.1266, 0.6592, 0.4193], ["O", 0.9876, 0.0938, 0.7196], ["O", 0.7327, 0.136, 0.2682], ["Zr", 0.4444, 0.8859, 0.5113], ["O", 0.2201, 0.3087, 0.6154], ["Zr", 0.1424, 0.2164, 0.4419], ["O", 0.5994, 0.5383, 0.7372], ["O", 0.8379, 0.697, 0.5751], ["Zr", 0.951, 0.6183, 0.607], ["O", 0.7335, 0.2267, 0.8292], ["Zr", 0.6324, 0.1088, 0.7743], ["O", 0.9795, 0.9809, 0.412], ["O", 0.4732, 0.7192, 0.5262], ["La", 0.3459, 0.0262, 0.6111], ["O", 0.1682, 0.0756, 0.7947], ["O", 0.2195, 0.0813, 0.3024], ["O", 0.8937, 0.445, 0.7465], ["O", 0.1418, 0.8695, 0.3659], ["La", 0.5297, 0.4128, 0.8197], ["Zr", 0.0428, 0.2162, 0.5763], ["O", 0.237, 0.7102, 0.5103], ["O", 0.2444, 0.3455, 0.2468], ["O", 0.4942, 0.3216, 0.3067], ["La", 0.8987, 0.2304, 0.3418], ["O", 0.6068, 0.292, 0.4727], ["O", 0.6928, 0.1523, 0.401], ["Zr", 0.2662, 0.5927, 0.3714], ["La", 0.312, 0.7197, 0.7838], ["O", 0.4855, 0.071, 0.3415], ["Zr", 0.3949, 0.1739, 0.4903], ["O", 0.0948, 0.125, 0.5177], ["Zr", 0.0808, 0.5187, 0.4814], ["O", 0.7525, 0.8296, 0.6799], ["Zr", 0.527, 0.9374, 0.3899], ["O", 0.4358, 0.2991, 0.8878], ["O", 0.1672, 0.4433, 0.5402], ["O", 0.8718, 0.7807, 0.7643], ["O", 0.4108, 0.5933, 0.6132], ["O", 0.4279, 0.9563, 0.7898], ["O", 0.3555, 0.348, 0.4773], ["O", 0.9452, 0.4552, 0.9024], ["O", 0.6892, 0.9945, 0.6216], ["O", 0.7523, 0.5499, 0.3931], ["La", 0.6525, 0.6727, 0.3518], ["O", 0.6462, 0.6867, 0.4422], ["Zr", 0.0194, 0.9122, 0.5445], ["O", 0.884, 0.4044, 0.4517], ["Zr", 0.9778, 0.3987, 0.6848], ["Zr", 0.7502, 0.2017, 0.476], ["Zr", 0.1166, 0.2262, 0.7758], ["O", 0.4546, 0.6856, 0.7324], ["O", 0.2111, 0.4575, 0.4383], ["La", 0.9596, 0.6091, 0.3422], ["O", 0.3983, 0.9673, 0.4464], ["Zr", 0.2689, 0.6318, 0.5822], ["O", 0.6361, 0.9695, 0.4696], ["Zr", 0.4489, 0.5827, 0.4705], ["La", 0.7754, 0.5714, 0.4859], ["O", 0.7575, 0.1967, 0.711], ["Zr", 0.6699, 0.7443, 0.7509], ["Zr", 0.8002, 0.0392, 0.6885], ["O", 0.9192, 0.1612, 0.4462], ["O", 0.424, 0.7263, 0.4265], ["O", 0.0823, 0.4784, 0.3382], ["O", 0.1611, 0.8209, 0.7484], ["Zr", 0.3027, 0.3017, 0.3104], ["Zr", 0.1744, 0.8675, 0.4403], ["O", 0.6563, 0.3446, 0.2112], ["O", 0.1527, 0.235, 0.3665], ["O", 0.8757, 0.775, 0.3215], ["La", 0.0125, 0.9049, 0.6836], ["O", 0.422, 0.0417, 0.2452], ["O", 0.1151, 0.5685, 0.6377], ["O", 0.5637, 0.5475, 0.5304], ["Zr", 0.9287, 0.3997, 0.8311], ["O", 0.7683, 0.3549, 0.3206], ["O", 0.3233, 0.357, 0.7745], ["O", 0.5876, 0.6731, 0.8262], ["Zr", 0.3026, 0.0401, 0.7606], ["Zr", 0.7986, 0.934, 0.4471], ["H", 0.1669, 0.2845, 0.2255], ["H", 0.1358, 0.7192, 0.2398], ["H", 0.6443, 0.4157, 0.1949], ["H", 0.7338, 0.0568, 0.2534], ["H", 0.8337, 0.5841, 0.8562], ["H", 0.6306, 0.7275, 0.8561], ["H", 0.3785, 0.2385, 0.9145], ["H", 0.0047, 0.5424, 0.9193]]}, "definitions": "The barrier for holes is the channel's valence edge less the insulator's, and that for electrons is the insulator's conduction edge less the channel's. By our own rule, the glass's valence edge passes over one filled level for every 20 anions, which in oxides usually puts it 0.2 to 0.7 eV under the highest, and with nitrogen can put it further. Its conduction edge passes over up to as many empty levels that are spread over fewer than ten atoms.", "run_times": ["r²SCAN and HSE06 on the channel in our DFT code, 2 runs (3 to 12 atoms): 8 to 30 s each on 16 vCPUs (AMD EPYC, Intel Xeon).", "melt, quench and vibrations of the glass with PET-MAD, 6 runs (97 atoms): 1,274 to 2,112 s each on 4 vCPUs (AMD EPYC, Intel Xeon).", "r²SCAN relaxation of the glass in our DFT code, 6 runs (97 atoms): 145 to 419 s each on 16 vCPUs (AMD EPYC).", "levels of the glass in our DFT code, once with HSE06 and twice with dielectric-dependent PBE0, 6 runs (97 atoms): 240 to 477 s each on 16 vCPUs (AMD EPYC, Intel Xeon).", "melt and quench of the film with PET-MAD, 16 runs (126 atoms): 1,556 to 3,026 s each on 4 vCPUs (AMD EPYC).", "relaxation of the sheet on the film with PET-MAD and D3, 16 runs (162 atoms): 496 to 998 s each on 4 vCPUs (AMD EPYC).", "r²SCAN+rVV10 relaxation of the stack in our DFT code, 16 runs (162 atoms): 68 to 155 s each on 16 vCPUs (AMD EPYC, Intel Xeon)."]}